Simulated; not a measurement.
{"formula": "Ti3NiIr2ZnAl2", "space_group": "Amm2", "property": "plasma frequency and Fermi velocity", "method": {"name": "r²SCAN", "program": "The DFT code and BoltzTraP2 26.3.1", "known_error": "In our tests on 28 metals, its plasma frequencies missed the measured ones by 13% in the median and were mostly too high, most of all in the magnets Fe and FeSn, at 1.7 and 2.6 times the measured."}, "notes": ["BoltzTraP2 interpolated the bands from 1804 irreducible k-points. The sums over the Fermi surface are at 300 K, without spin–orbit coupling. The plasma frequency is Drude's, unscreened. All electrons are taken to have one mean free path λ, which isn't calculated. Correlations that make electrons heavier are left out."], "values": {"plasma_frequency_eV": 1.77, "rms_fermi_velocity_1e5_m_per_s": 1.87, "resistivity_times_mean_free_path_1e-16_ohm_m2": 32.6, "lowest_plasma_frequency_eV": 1.5, "highest_plasma_frequency_eV": 2.19, "resistivity_times_mean_free_path_along_best_axis_1e-16_ohm_m2": 21.1, "resistivity_times_mean_free_path_along_worst_axis_1e-16_ohm_m2": 46.1}, "structure": {"cell": {"a": 2.977, "b": 12.3, "c": 7.16}, "sites": [["Ti", "2a", 0, 0, 0], ["Ti", "4d", 0, 0.1908, 0.4052], ["Ni", "2a", 0, 0, 0.6026], ["Ir", "4e", 0.5, 0.1702, 0.0983], ["Zn", "2b", 0.5, 0, 0.3308], ["Al", "4e", 0.5, 0.1313, 0.7367]], "relaxed_in": "r²SCAN", "starting_structure": "a calculated one from the Open Quantum Materials Database"}, "ground_state": {"method": "r²SCAN", "program": "dft", "energy_above_hull_meV_per_atom": 26, "magnetic_order": "none"}, "notes_on_the_results": {"notes": ["The plasma frequency is 2.19 eV along a, 1.53 along b and 1.50 along c, with a root mean square of 1.77. On their own k-mesh, these sums have 0.50 states per eV and atom at the Fermi level.", "The resistivity times λ is 21.1 × 10⁻¹⁶ Ω m² along a, 43.6 along b and 46.1 along c, with a harmonic mean of 32.6."]}, "run_times": {"this_property": ["r²SCAN single point with band energies (9 atoms, 336 k-points, bands at 106 k-points): 24 s on 4 vCPUs (AMD EPYC).", "r²SCAN single point with band energies, 7 runs (9 atoms, 336 k-points): from 10 s (bands at 258 k-points) to 22 s (bands at 902 k-points) on 16 vCPUs (AMD EPYC), summing to 2.1 min.", "BoltzTraP2, band interpolation and Boltzmann transport, 4 runs (9 atoms, 4 bands): from 3 s (106 irreducible k-points) to 16 s (1,804 irreducible k-points) on 4 vCPUs (AMD EPYC), summing to 27 s.", "Together these used 37 vCPU-minutes."]}}